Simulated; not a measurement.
{"title": "The resistivity that dilute Cr adds to Mo", "method": "Plane-wave PAW DFT in our DFT code, at 570 eV with a Fermi–Dirac smearing of 0.1 eV. In a small cell of 64 sites, r²SCAN relaxed each defect from one or more shaken starts with no symmetry, and the lowest end was searched for lower electronic and magnetic states in each functional but LAK, which is run without spin, and only where r²SCAN finds no moment. A moment that gains under 0.01 eV is dropped. That form, and up to two within 0.2 eV of it, were then relaxed with their symmetry held in a large cell of 216 sites at the crystal's own lattice, which chose between them. The resistivity is that of a lone defect in the infinite metal, to all orders in the large cell's self-consistent potential (on 3×3×3 k-points), and is averaged over its equivalent sites and orientations. One at.% is one defect for each 100 of the crystal's atoms. PBEsol, RPBE and LAK take the same structure, scaled to their own volume of the crystal. It's the cold, dilute limit, with no phonons, clusters or Kondo effect, and with no spin–orbit coupling unless that is named.", "our tests": "In our r²SCAN tests on about ten symmetric defects in six good metals, a denser mesh or a smearing of 0.04 eV changed the resistivity by at most 2%, and a cell of half the size by at most 4% (or 5% for one very weak scatterer). On 28 impurities' places, about twice as many fresh starts of the same kinds found nothing lower by more than about 0.01 eV, but other kinds of start often did. The functionals' spread is no bound on the error. Where H, B, C, N, O, F, P, S, Cl or Ar stands for a host atom, it was also searched from farther off that site. That found a lower form or pair at about one site in five, as their records say. Other guests had that search only in a few roomy hosts. About 600 of the searched sites also had a wider search in VASP, which led to a still lower form or pair at about 4% of them, so some of the rest probably have one too.", "lab check": "This method passed its lab check on elemental metals. The main method differed from the measured residual resistivities of 67 solutes and vacancies, in 12 elemental metals, by 30% on average, where our limit for passing is 35%. The 6 vacancies were off by a factor of 1.6 on average (5 too high), and the 12 solutes in cobalt by a factor of 1.6 on average (11 too low). The worst was a magnetic solute, too low by a factor of 4.9 in r²SCAN, but within a quarter in three other functionals. The main method differed from 6 less certain values, among them Ru's only two, by a factor of 2.3 on average. We found no measurement for Rh, Ir or a compound.", "host": {"formula": "Mo", "structure": "bcc", "space group": "Im-3m (229)", "a, b and c in r²SCAN, Å": [3.151, 3.151, 3.151]}, "defects": [{"defect": "Cr on the Mo site", "the added resistivity in the dilute limit, in µΩ·cm per at.%, as a mean over directions": {"r²SCAN": 0.174, "PBEsol": 0.146, "RPBE": 0.144, "LAK": 0.196}, "the methods' range, as % of their mean": 32, "that resistivity from the small cell, in r²SCAN": {"relaxed": 0.184, "with the host's atoms left on their sites": 0.155}, "the relaxed defect, in r²SCAN": {"nearest atoms' distances from it, Å (and those of their sites in the perfect crystal)": ["8 Mo at 2.70 (2.73)", "6 Mo at 3.13 (3.15)"], "largest move of a host atom, Å": 0.03, "swelling of the crystal at a fixed number of sites, Å³, from the stress": -3.9, "Bader charge, e": 0.25}, "search": {"starts": 1}}], "series": ["The resistivity of Cr in place of an atom in conductors for wiring", "The resistivity of foreign atoms on the Mo site of Mo"], "structures, in r²SCAN": {"crystal": {"primitive vectors, Å": [[-1.5755, 1.5755, 1.5755], [1.5755, -1.5755, 1.5755], [1.5755, 1.5755, -1.5755]], "atoms, Å": ["Mo 0 0 0"], "supercell, in primitive vectors": [[6, 0, 0], [0, 6, 0], [0, 0, 6]]}, "Cr on the Mo site": {"place in the crystal, Å": [0.0, 0.0, 0.0], "nearest atoms, from there": ["Cr 0 0 0", "Mo 1.559 1.559 -1.559", "Mo -1.559 -1.559 1.559", "Mo 1.559 -1.559 1.559", "Mo -1.559 1.559 -1.559", "Mo -1.559 1.559 1.559", "Mo 1.559 1.559 1.559", "Mo 1.559 -1.559 -1.559", "Mo -1.559 -1.559 -1.559", "Mo 3.13 0 0", "Mo -3.13 0 0", "Mo 0 3.13 0", "Mo 0 0 3.13", "Mo 0 -3.13 0", "Mo 0 0 -3.13", "Mo 0 -3.146 3.146", "Mo 0 3.146 -3.146", "Mo -3.146 0 3.146", "Mo 3.146 3.146 0", "Mo 3.146 0 3.146", "Mo -3.146 3.146 0", "Mo 0 3.146 3.146", "Mo 0 -3.146 -3.146", "Mo 3.146 0 -3.146", "Mo 3.146 -3.146 0", "Mo -3.146 0 -3.146", "Mo -3.146 -3.146 0"]}}, "run_times": ["r²SCAN relaxation of the perfect crystal in our DFT code (1 atoms): 5 s on 8 vCPUs (AMD EPYC).", "r²SCAN relaxations from several starts, without symmetry, in our DFT code (64 atoms): 919 s on 16 vCPUs (AMD EPYC).", "r²SCAN search for lower electronic states in our DFT code (64 atoms): 616 s on 16 vCPUs (AMD EPYC).", "PBEsol stresses of the perfect crystal, for its volume, in our DFT code (1 atoms): 10 s on 8 vCPUs (AMD EPYC).", "PBEsol search for lower electronic states in our DFT code (64 atoms): 100 s on 16 vCPUs (AMD EPYC).", "RPBE stresses of the perfect crystal, for its volume, in our DFT code (1 atoms): 6 s on 8 vCPUs (AMD EPYC).", "RPBE search for lower electronic states in our DFT code (64 atoms): 201 s on 16 vCPUs (AMD EPYC).", "r²SCAN relaxation in our DFT code (216 atoms): 171 s on 16 vCPUs (AMD EPYC).", "r²SCAN residual resistivity in our DFT code, 3 runs (64 to 216 atoms): 51 to 526 s each on 16 vCPUs (AMD EPYC).", "PBEsol residual resistivity in our DFT code (216 atoms): 242 s on 16 vCPUs (AMD EPYC).", "RPBE residual resistivity in our DFT code (216 atoms): 346 s on 16 vCPUs (AMD EPYC).", "LAK stresses of the perfect crystal, for its volume, in our DFT code (1 atoms): 7 s on 8 vCPUs (AMD EPYC).", "LAK residual resistivity in our DFT code (216 atoms): 299 s on 16 vCPUs (AMD EPYC).", "r²SCAN single point on the perfect supercell in our DFT code, 2 runs (64 to 216 atoms): 11 to 47 s each on 16 vCPUs (AMD EPYC).", "PBEsol single point on the perfect supercell in our DFT code (216 atoms): 40 s on 16 vCPUs (AMD EPYC).", "RPBE single point on the perfect supercell in our DFT code (216 atoms): 51 s on 16 vCPUs (AMD EPYC).", "r²SCAN stresses of the perfect crystal, for its volume, in our DFT code (1 atoms): 6 s on 8 vCPUs (AMD EPYC)."]}